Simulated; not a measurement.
{"formula": "Nb3WMo2", "space_group": "Imma", "property": "electric field gradients and quadrupole couplings", "method": {"name": "r²SCAN", "program": "dft", "known_error": "In our tests on 74 crystals, 83 quadrupole couplings of various elements lay typically 10% from the measured ones, and within 25% four times in five, though small ones can be far off."}, "notes": ["Spin–orbit coupling is left out, which can move the gradients at and beside W. In our tests it moved some heavy elements' by next to nothing, and Bi's in Bi₂Se₃ by over half."], "caution": "Some of these results are doubtful; see the notes after them.", "values": {"sites": null}, "structure": {"cell": {"a": 4.556, "b": 6.443, "c": 13.669}, "sites": [["Nb", "4a", 0, 0, 0], ["Nb", "8h", 0, 0.0011, 0.3337], ["W", "4e", 0, 0.25, 0.8326], ["Mo", "4e", 0, 0.25, 0.1665], ["Mo", "4e", 0, 0.25, 0.5008]], "relaxed_in": "r²SCAN", "starting_structure": "a calculated one from the Alexandria database"}, "ground_state": {"method": "r²SCAN", "program": "dft", "energy_above_hull_meV_per_atom": 10, "magnetic_order": "none"}, "notes_on_the_results": {"notes": ["The gradients are for atoms at rest. Vzz is the tensor's principal value of largest size, in 10²¹ V/m², and η its asymmetry. C_Q is the size of eQVzz/h, for ⁹³Nb, which has spin 9/2 and Q = −320 mb (Stone, IAEA, INDC(NDS)-0833, 2021). A site's number counts its element's sites in the structure's order. None is given as a value, since a gradient at Nb didn't settle.", "At Nb1, Vzz = −1.69 towards a neighbouring W and η = 0.13, so ⁹³Nb has C_Q = 13.1 MHz and its highest NQR line at 2.18 MHz. A coarser mesh of k-points changes it by 12%.", "The gradient at Nb2 didn't settle, since its Vzz of about +0.79 changes by 0.21 on a coarser mesh of k-points.", "By Löwdin's projections, Nb1's d orbitals hold 4.29 electrons, and dxy + dx²−y² − (dxz + dyz)/2 − dz² is −0.04, with z along the axis of Vzz. These counts move charge from anions to cations, so they compare only between sites with like neighbours, and to about 0.03 electron. A positive imbalance makes Vzz more positive, but uneven p orbitals, which aren't counted, often outweigh it.", "Vzz at other sites: W −0.17, Mo1 −0.29, Mo2 +0.44. Vzz at W is unsure, since it changes much with the k-points.", "At another element's site that isn't called unsure, a coarser mesh of k-points may change the gradient by up to a quarter, or by 0.04 × 10²¹ V/m² where it is small."]}, "run_times": {"this_property": ["r²SCAN single point with electric field gradients, 2 runs (12 atoms): 10 s (480 k-points) and 14 s (960 k-points) on 16 vCPUs (AMD EPYC).", "r²SCAN single point (12 atoms, 480 k-points): 13 s on 16 vCPUs (AMD EPYC).", "Together these used 9.9 vCPU-minutes."]}}